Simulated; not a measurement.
{"formula": "Ba2YIrO6", "space_group": "Fm-3m", "property": "Bader charges", "method": {"name": "r²SCAN, with Bader's analysis of the density", "program": "our DFT code", "known_error": "In our tests on over 100 crystals, our DFT code's and VASP's mean charges of an element differed by 0.01 e in the median, and by about 0.3 e at most, in perchlorates, where our DFT code's match a calculation with all the electrons."}, "notes": ["A Bader charge is not an oxidation state: in a salt it's usually smaller, and in an alloy it also counts how the atoms share the space.", "Our own script averages the atoms' charges, and gives any maximum of the density on a bond between two like atoms of a non-metal or metalloid to those atoms.", "Electrons between the atoms, as in an electride, count as an atom's unless the density has a maximum there.", "The values leave out spin–orbit coupling.", "The remaining notes are on the crystal's structure and ground state.", "Without a U, r²SCAN can turn an insulating oxide or halide with moments into a metal.", "The magnetic orders were compared without spin–orbit coupling, which is strong on Ir, and can change which is lowest.", "r²SCAN can give a metal moments that are too large, or that the real one lacks, and can choose the wrong order."], "caution": "The crystal's structure or ground state is in some doubt; see the notes after the results.", "values": {"mean_charges_e": {"Ba": 1.58, "Y": 2.17, "Ir": 2.06, "O": -1.23}, "mean_basin_volumes_Å3": {"Ba": 22.5, "Y": 11.7, "Ir": 11.0, "O": 13.0}}, "structure": {"cell": {"a": 8.355}, "sites": [["Ba", "8c", 0.25, 0.25, 0.25], ["Y", "4a", 0, 0, 0], ["Ir", "4b", 0.5, 0.5, 0.5], ["O", "24e", 0.2649, 0, 0]], "relaxed_in": "r²SCAN", "starting_structure": "a calculated one from the Materials Project"}, "ground_state": {"method": "r²SCAN", "program": "our DFT code", "energy_above_hull_meV_per_atom": 0, "magnetic_order": "ferromagnetic"}, "notes_on_the_results": {"notes": ["The remaining notes are on the crystal's structure and ground state.", "The Ir ions lie on a symmetry axis and, by a rough count from the net moment, may have their d level partly filled. Uniform strains that split it led to no clearly lower state, but no run started from a Jahn–Teller distortion that alternates from ion to ion. So r²SCAN could have missed a gap that needs such a distortion, or an order of the orbitals or charges.", "By the formula's charges, its Ir has four 5d electrons, and in an octahedron spin–orbit coupling usually leaves such an ion with no moment (J = 0). So the real crystal may well have no moments on Ir, and no order of them. In our tests K₂OsBr₆ and Ba₂YIrO₆ kept their moments even with the coupling, though both are really non-magnetic (Warzanowski et al., doi:10.1103/PhysRevB.108.125120, 2023; and Hammerath et al., arXiv:1707.06027, 2017)."]}, "run_times": {"this_property": ["Our DFT code, r²SCAN single point with Bader charges (10 atoms, 1,024 k-points, spin-polarised): 20 s on 4 vCPUs (AMD EPYC)."]}}